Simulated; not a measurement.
{"formula": "SrZnSbF", "space_group": "P4/nmm", "property": "Seebeck coefficient against doping and temperature", "of": {"carriers": "electrons"}, "method": {"name": "Boltzmann equation at a constant relaxation time, on r²SCAN's bands with spin–orbit coupling", "program": "The DFT code and BoltzTraP2 26.3.1", "known_error": "In our tests on six undoped semimetals at 300 K, it had the wrong sign in four, and missed the measured coefficients by 9 to 177 μV/K. In later tests with the DFT code on ScAs and WSi₂, whose bands overlap by over 1 eV, it had the right signs, and missed their small coefficients by up to 7 μV/K. In our tests on 18 doped crystals with gaps under 1 eV in r²SCAN, it missed 76 measured coefficients by 24 μV/K in the median, and nine in ten by under 100. Our checks add no k-points between the lines that a note describes, so a value can occasionally be off by several times what they show, above all where many bands cross near an edge, as in a supercell."}, "notes": ["The undoped values hang on the gap, and the coefficient above all on the assumption that electrons and holes have the same relaxation time.", "Each mass is that of one parabolic band with as many electrons and the same conductivity or Seebeck coefficient. Those are of the electrons alone, and count the undoped crystal's own among them.", "While one sign of carrier conducts, the coefficient depends on how the relaxation time changes with energy, and not on its length. The second set of values has scattering in proportion to the density of states, which in doped crystals missed measurements by more, nearly always falling short, and sometimes had the wrong sign.", "Doping only moves the Fermi level in the static crystal's bands, which is crude at 10²¹ per cm³. Phonon drag and polarons are left out, and whether the crystal can be so doped or so heated isn't calculated.", "The remaining notes are on the crystal's structure and ground state.", "With spin–orbit coupling a gap in r²SCAN is usually too narrow, so it needn't be nearer the real one than the gap without."], "caution": "Some of these results are doubtful; see the notes after them.", "structure": {"origin_choice": 2, "cell": {"a": 4.296, "c": 9.467}, "sites": [["Sr", "2c", 0.25, 0.25, 0.3619], ["Zn", "2a", 0.75, 0.25, 0], ["Sb", "2c", 0.25, 0.25, 0.8227], ["F", "2b", 0.75, 0.25, 0.5]], "relaxed_in": "r²SCAN", "starting_structure": "a calculated one from the Materials Project"}, "values": {"net_doping_per_cm3": [1e+18, 1e+19, 1e+20, 1e+21], "seebeck_coefficient_microvolt_per_K": {"300 K": [-50, -80, -39, null], "600 K": [-35, -50, -69, null], "900 K": [-18, -27, -72, null]}, "seebeck_coefficient_with_scattering_by_density_of_states_microvolt_per_K": {"300 K": [-108, -111, -32, null], "600 K": [-113, -111, -59, null], "900 K": [-106, -104, -73, null]}, "seebeck_coefficient_by_axis_microvolt_per_K": {"a": {"300 K": [-50, -80, -39, null], "600 K": [-35, -50, -69, null], "900 K": [-18, -27, -72, null]}, "c": {"300 K": [-106, -83, -5, null], "600 K": [-82, -76, -21, null], "900 K": [-60, -59, -35, null]}}, "conductivity_over_relaxation_time_1e18_per_ohm_m_s": {"300 K": [2.6, 3.0, 13, null], "600 K": [5.7, 6.0, 13, null], "900 K": [9.4, 9.6, 14, null]}, "conductivity_over_relaxation_time_by_axis_1e18_per_ohm_m_s": {"a": {"300 K": [3.8, 4.4, 19, null], "600 K": [8.6, 9.0, 19, null], "900 K": [14, 14, 21, null]}, "c": {"300 K": [0.032, 0.04, 0.065, null], "600 K": [0.039, 0.042, 0.063, null], "900 K": [0.045, 0.047, 0.06, null]}}, "undoped_seebeck_coefficient_microvolt_per_K": {"300 K": -45, "600 K": -33, "900 K": -17}, "undoped_seebeck_coefficient_with_scattering_by_density_of_states_microvolt_per_K": {"300 K": -107, "600 K": -113, "900 K": -106}, "undoped_seebeck_coefficient_by_axis_microvolt_per_K": {"a": {"300 K": -45, "600 K": -33, "900 K": -17}, "c": {"300 K": -109, "600 K": -83, "900 K": -60}}, "undoped_conductivity_over_relaxation_time_1e18_per_ohm_m_s": {"300 K": 2.5, "600 K": 5.7, "900 K": 9.4}, "undoped_conductivity_over_relaxation_time_by_axis_1e18_per_ohm_m_s": {"a": {"300 K": 3.8, "600 K": 8.6, "900 K": 14}, "c": {"300 K": 0.031, "600 K": 0.039, "900 K": 0.045}}, "undoped_carriers_of_each_sign_per_cm3": {"300 K": 1.2e+19, "600 K": 3e+19, "900 K": 5.3e+19}, "fermi_level_above_the_conduction_band_bottom_eV": {"300 K": [0.01, 0.03, 0.18, null], "600 K": [0.03, 0.05, 0.17, null], "900 K": [0.06, 0.07, 0.18, null]}, "conductivity_mass_in_electron_masses": {"300 K": [0.2, 0.2, 0.22, null], "600 K": [0.21, 0.21, 0.23, null], "900 K": [0.22, 0.23, 0.24, null]}, "seebeck_mass_in_electron_masses": {"300 K": [0.44, 0.42, 0.28, null], "600 K": [0.35, 0.34, 0.28, null], "900 K": [0.3, 0.3, 0.27, null]}, "highest_power_factor_over_relaxation_time_1e10_W_per_m_K2_s": {"300 K": 3.8, "600 K": 6.3, "900 K": 8.0}, "doping_at_that_power_factor_per_cm3": {"300 K": 4e+19, "600 K": 8e+19, "900 K": 1e+20}, "seebeck_coefficient_at_that_power_factor_microvolt_per_K": {"300 K": -85, "600 K": -76, "900 K": -68}, "gap_of_these_bands_eV": 0.01}, "ground_state": {"method": "r²SCAN", "program": "dft", "energy_above_hull_meV_per_atom": 0, "magnetic_order": "none"}, "notes_on_the_results": {"notes": ["The undoped crystal's own electrons and holes change the coefficient by 10 μV/K or more up to 10¹⁹ per cm³ at 300 K, up to 10¹⁹ at 600 K and up to 10²⁰ at 900 K, and the second set's often at heavier doping and lower temperature too. Those values hang on the gap, and on giving electrons and holes the same relaxation time. r²SCAN usually makes a gap too narrow. HSE06 gives these bands a gap of 0.35 eV.", "The bands have next to no gap or overlap, against a gap of 0.17 eV without spin–orbit coupling. A narrow gap or an overlap can change much with the method, and these results with it.", "Within 0.3 eV of their bottom, the conduction bands have minima at Γ (one valley).", "The sums count the calculated bands' states within 1.2 eV of the band edges, with BoltzTraP2's limit on the Fermi function's argument (fd._FD_XMAX) set to 60. For the second set, our script finds the mean squared velocity at each energy in bins of 0.005 meV, on up to eight randomly shifted k-meshes.", "BoltzTraP2 interpolated the bands from 368 k-points that symmetry leaves distinct, and misses further points near the edges by about 1 meV. The crystal's lattice planes lie up to 9.5 Å apart, so each k-point near a band edge was put on a line of 12 across the zone, at right angles to those planes. As a check, the sums were repeated with lines of half as many, and with a Fourier series that is smoother from one line to the next, and on a coarser mesh of the interpolated bands, each time with other random shifts. That changes the given tables of Seebeck coefficients and conductivities by 2% or less, with a coefficient's size taken as at least 86 μV/K and at most 500.", "A null Seebeck coefficient at one doping is where the Fermi level would lie over 0.5 eV beyond the gap, which wasn't calculated.", "The values without an axis are for grains of all orientations side by side. It can conduct under 5% as well along c as it does at best, so the coefficient there is of little use, and a few carriers of the other sign can set it.", "The highest power factor is sought among the dopings of 10¹⁷ to 10²¹ per cm³ that give the coefficient the carriers' own sign, and leave the Fermi level within 0.5 eV of the gap. At 300, 600 and 900 K its coefficient is under 100 μV/K in size, so the carriers' own conduction of heat would leave a poor thermoelectric.", "The remaining notes are on the crystal's structure and ground state.", "In r²SCAN, a gap as narrow as this crystal's is often half the real one, or less."]}, "run_times": {"this_property": ["r²SCAN+SOC single point with band energies, 4 runs (8 atoms, 100 k-points): from 9 s (bands at 32 k-points) to 22 s (bands at 92 k-points) on 16 vCPUs (AMD EPYC), summing to 63 s.", "r²SCAN+SOC single point with band energies (8 atoms, 100 k-points, bands at 106 k-points): 2.0 min on 4 vCPUs (Intel Xeon).", "BoltzTraP2, band interpolation and Boltzmann transport, 4 runs (8 atoms, 3 bands): from 9 s to 26 s (both of those: 368 irreducible k-points) on 4 vCPUs (AMD EPYC), summing to 66 s.", "BoltzTraP2, band interpolation and search for valleys (8 atoms, 3 bands, 268 irreducible k-points): 6 s on 4 vCPUs (AMD EPYC).", "Together these used 29 vCPU-minutes."]}}